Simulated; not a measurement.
{"formula": "Ba2Co9O14", "space_group": "R-3", "property": "band gap and magnetic moments under pressure", "method": {"name": "r²SCAN+U (U = 2.3 eV on Co), from cells of slightly less and more volume with the shape and atoms relaxed, at 0 K", "program": "dft", "known_error": "In our tests of r²SCAN on nine mostly stiff crystals without moments, the gap's dE/d ln V was on average 1.0 eV from the measured one and its dE/dP 7 meV per GPa, though a soft crystal's error per GPa can be many times that, and those tests say nothing of a magnet's slopes."}, "notes": ["The remaining notes are on the crystal's structure and ground state.", "In our tests on oxides, the gap in r²SCAN with a U missed measured ones by 0.5 eV on average, and was about as often too wide as too narrow.", "r²SCAN+U can choose the wrong magnetic order, or give one to a crystal that really has none.", "With a U, an order of the d orbitals can distort a crystal far more than it really does."], "caution": "Some of these results are doubtful; see the notes after them.", "values": {"gap_slope_with_pressure_meV_per_GPa": null, "gap_slope_with_log_volume_eV": null, "least_direct_gap_slope_with_log_volume_eV": -0.08, "log_moment_slope_with_log_volume": 1.81, "hydrostatic_bulk_modulus_GPa": 157}, "structure": {"cell": {"a": 5.701, "c": 28.985}, "sites": [["Ba", "6c", 0, 0, 0.3824], ["Co", "3a", 0, 0, 0], ["Co", "3b", 0, 0, 0.5], ["Co", "6c", 0, 0, 0.0871], ["Co", "6c", 0, 0, 0.2662], ["Co", "9d", 0.5, 0, 0.5], ["O", "6c", 0, 0, 0.1998], ["O", "18f", 0.0265, 0.5127, 0.796], ["O", "18f", 0.0362, 0.5143, 0.6226]], "relaxed_in": "r²SCAN+U (U = 2.3 eV on Co)", "starting_structure": "a measured one from the Crystallography Open Database"}, "ground_state": {"method": "r²SCAN+U", "program": "dft", "energy_above_hull_meV_per_atom": 10, "band_gap_eV": 2.19, "magnetic_order": "ferromagnetic"}, "notes_on_the_results": {"notes": ["With 2% less and more volume (steps of 0.02 in ln V), and the shape and atoms relaxed, in the same magnetic order, the pressure changes by +3.29 and −2.99 GPa, which is a bulk modulus of 157 GPa. Each 1% of volume changes a by 0.32% and c by 0.36%.", "The r²SCAN+U gap changes by 0 meV when squeezed and by −35 meV when stretched. Those make no single slope, as the top of the valence bands moves to another k-point when stretched. The squeezed side alone gives a dE/d ln V of 0.02 eV and the stretched side −1.73, and neither counts as a result.", "The least direct gap changes by 0 meV when squeezed and by −3 meV when stretched, so its dE/d ln V is −0.08 eV and its dE/dP is 0.5 meV per GPa. The two sides differ, so that slope is rough.", "The integral of the spin density's size, which is 0.45 μB per atom, changes by −3.49% when squeezed and by +3.76% when stretched, so d ln m/d ln V is 1.81. The net moment doesn't change.", "A slope of under 1 eV in the volume is within the method's error, so even its sign is unsure.", "The remaining notes are on the crystal's structure and ground state.", "The crystal's structure is within 0.1 Å of space group R-3m.", "The crystal's relaxation began in space group R-3m with 25 atoms in the primitive cell, and didn't keep that symmetry."]}, "run_times": {"this_property": ["r²SCAN+U relaxation in a fixed cell, 5 runs (25 atoms, 196 k-points, spin-polarised): from 37 s (1 step) to 1.9 min (5 steps) on 16 vCPUs (AMD EPYC), summing to 6.5 min.", "r²SCAN+U single point with band energies, 3 runs (25 atoms, 196 k-points, spin-polarised): from 34 s (bands at 28 k-points) to 50 s (bands at 29 k-points) on 16 vCPUs (AMD EPYC), summing to 2.0 min.", "Together these used 2.3 vCPU-hours."]}}